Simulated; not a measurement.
{"formula": "La3Ga5SiO14", "space_group": "P3", "property": "orbital make-up of the electronic states", "method": {"name": "r²SCAN, with Löwdin's projections of the states", "program": "our DFT code", "known_error": "In our tests on 61 crystals, our DFT code and VASP agreed within 0.05 eV on a centre and 1 point on a share nine times in ten, but another choice of orbitals often changes a share by 10 to 60% of itself, and typically moves a centre by 0.1 eV, or by 0.3 for an early metal's d and 0.7 for a metal's p."}, "notes": ["Our DFT code projects the states on free atoms' orbitals, made orthogonal by Löwdin's method, and our own script averages over energy, so counts and shares are approximate.", "A shell's centre is the mean energy of the middle 80% of its filled states, over all its element's atoms, and its marks are the means around their 10% and 90% points. Its count includes its share of the bonds, so a formally empty shell has one too.", "What a shell has below the lowest energy that is counted, as in the 2s bands of N, O and F, is left out, so its count can be short.", "Energies are from the valence-band top, and states are counted down to −12 eV, or −17 for Ga 4s. A shell may have gaps between its marks, so its centre is a mean and needn't be a level. Weight in a distant band can pull a mark far out, and the centre too.", "The shares of the highest filled and the lowest empty state are means over any states that are degenerate with them. Those within 0.3 eV can differ, since a flatter band nearby can outweigh that state.", "The d shell of La is wide enough to take in part of the neighbours' states, so its weight in the filled states can be too high.", "The f shell of La is empty in the free atom, so its count is mixed in from other states, and its weight in the filled states depends much on the projection.", "r²SCAN puts the empty f levels of La too low, so their share of the lowest empty states can be too high.", "The remaining notes are on the crystal's structure and ground state.", "The gap in r²SCAN is typically 20 to 30% too narrow, by our tests."], "caution": "Some of these results are doubtful; see the notes after them.", "values": {"filled_shells": {"La 5d": {"electrons_per_atom": 1.1, "centre_eV": -2.39, "lower_mark_eV": -4.7, "upper_mark_eV": -0.7}, "La 4f": {"electrons_per_atom": 0.2, "centre_eV": -1.54, "lower_mark_eV": -4.0, "upper_mark_eV": -0.3}, "Ga 4s": {"electrons_per_atom": 0.5, "centre_eV": -5.1, "lower_mark_eV": -7.4, "upper_mark_eV": -3.1}, "Ga 4p": {"electrons_per_atom": 0.7, "centre_eV": -3.01, "lower_mark_eV": -4.7, "upper_mark_eV": -1.4}, "Si 3p": {"electrons_per_atom": 0.9, "centre_eV": -4.12, "lower_mark_eV": -5.2, "upper_mark_eV": -2.4}, "O 2p": {"electrons_per_atom": 4.9, "centre_eV": -1.97, "lower_mark_eV": -4.7, "upper_mark_eV": -0.3}}, "shares_within_0.3_eV_of_the_valence_band_top_percent": {"O 2p": 94, "La 5d": 2, "La 4f": 1, "the rest": 3}, "shares_within_0.3_eV_of_the_conduction_band_bottom_percent": {"Ga 4s": 18, "O 2p": 10, "La 5d": 6, "La 4f": 5, "Ga 4p": 2, "the rest": 59}, "shares_of_the_highest_filled_state_percent": {"O 2p": 96, "La 5d": 1, "La 4f": 1, "the rest": 2}, "shares_of_the_lowest_empty_state_percent": {"Ga 4s": 19, "O 2p": 8, "La 5d": 5, "La 4f": 3, "Ga 4p": 1, "the rest": 65}}, "structure": {"cell": {"a": 8.182, "c": 5.086}, "sites": [["La", "3d", 0.329, 0.0819, 0], ["Ga", "1a", 0, 0, 0.4862], ["Ga", "1b", "1/3", "2/3", 1.0194], ["Ga", "3d", 0.098, 0.6648, 0.5038], ["Si", "1c", "2/3", "1/3", 0.5542], ["O", "1a", 0, 0, 0.8424], ["O", "1c", "2/3", "1/3", 0.2372], ["O", "3d", -0.0067, 0.7928, 0.3346], ["O", "3d", 0.121, 0.5078, 0.2707], ["O", "3d", 0.2122, 0.4378, 0.7992], ["O", "3d", 0.5137, 0.3811, 0.6917]], "relaxed_in": "r²SCAN", "starting_structure": "a calculated one from the Materials Project"}, "ground_state": {"method": "r²SCAN", "program": "our DFT code", "energy_above_hull_meV_per_atom": 1, "magnetic_order": "none"}, "notes_on_the_results": {"notes": ["The rest of the states lies in shells that aren't named, such as most elements' outer s, or in no orbital, as between the atoms. At the conduction-band bottom it is so large that the named shells are a poor description. Most metals' empty p shells aren't projected on, so their neighbours' counts and shares take in part of that weight."]}, "run_times": {"this_property": ["Our DFT code, r²SCAN single point with density of states (23 atoms, 80 k-points, 704-point k-mesh for the density of states): 65 s on 16 vCPUs (AMD EPYC)."]}}